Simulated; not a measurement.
{"material": "amorphous Si₆₀La₁₉Al₁₁B₁₀ oxynitride with 53% N", "family": "silicate glasses and oxynitrides", "design": {"base": "Si", "second": "Al", "second_percent": 11, "third": "La", "third_percent": 19, "fourth": "B", "fourth_percent": 10, "nitrogen": 53}, "nominal_atomic_percent": {"Al": 4.54, "B": 4.13, "La": 7.84, "N": 31.13, "O": 27.6, "Si": 24.76}, "method": "One cell of this glass, which learned potentials quenched from the melt and DFT then relaxed. One cell's values scatter about the glass's. Springs kept the hot anions from pairing. So fast a quench leaves more disorder than a real glass has, and the composition may really crystallise or unmix. VASP then calculated the cells in r²SCAN+rVV10 at one k-point, without spin. A cell counts as relaxed if no force is over 0.15 eV/Å. A learned potential proposes how the ions follow a strain or a field, and directions in which it slides are pinned. That can leave one cell's modulus a fifth too high. The moduli are Voigt's averages, an upper bound. Neighbours are counted within 1.32 times the cation's usual distance to its three nearest anions, and their means are over the cations. The mean bond length averages each kind of bond's median. The formation energy is from the elements' crystals and molecules, whose runs had their own cutoff and k-meshes, with no correction. The electrons' responses are plain r²SCAN's. The spectrum is of independent electrons on a finer mesh, with the empty bands raised by HSE06's shift. Tauc's line is fitted where α is 30,000 to 200,000 per cm, and no gap is given where it ends well below the cells' lowest transitions. The index is at 633 nm, from ε∞ in a finite field, with that spectrum's dispersion.", "check_against_measurements": {"summary": "Against measurements on dense films and bulk glasses of oxides and oxynitrides, this method's mean error, and its root-mean-square error in a change, were: density 1% low and 5% (45 cases); Young's modulus 18% low and 21% (29 cases); index 1% high and 3% (34 cases); dielectric constant κ 3% low and 37% (76 cases); Tauc gap 13% low and 23% (31 cases, and 1 with no value). Over amorphous materials of all sorts, they were 1% high and 2% for 50 bond lengths, and 1% high and 13% for 53 coordination numbers. No formation energy or thermal conductivity was compared.", "properties": {"density": {"bar": "met", "least_change_taken_as_resolved": "12%"}, "Young's modulus": {"bar": "missed, with an error in a change of 21% (23% among films), against a bar of 11% and 64% for predicting no change", "least_change_taken_as_resolved": "26%"}, "refractive index": {"bar": "missed, with an error in a change of 4.1% among films, against a bar of 3.5% and 19% for predicting no change", "least_change_taken_as_resolved": "7%"}, "dielectric constant κ": {"bar": "missed, with an error in a change of 37% (45% among films), against a bar of 15% and 90% for predicting no change", "least_change_taken_as_resolved": "45%"}, "Tauc gap": {"bar": "missed, with an error in a change of 23%, against a bar of 9% and 39% for predicting no change", "least_change_taken_as_resolved": "26%"}, "mean bond length": {"bar": "missed, with an error in a change of 2.7% among films, against a bar of 2% and 22% for predicting no change", "least_change_taken_as_resolved": "4%"}, "mean coordination number": {"bar": "missed, with an error in a change of 13% (15% among films), against a bar of 10% and 69% for predicting no change", "least_change_taken_as_resolved": "17%"}}}, "atoms_in_the_cell": {"Al": 5, "B": 4, "La": 7, "N": 32, "O": 28, "Si": 26}, "density_g_per_cm3": 3.481, "youngs_modulus_gpa": 122.659, "mean_coordination": 4.357, "mean_bond_length_angstrom": 1.931, "formation_energy_ev_per_atom": -2.058, "static_dielectric_constant": 9.728, "refractive_index": 1.882, "tauc_gap_ev": 4.471, "bulk_modulus_gpa": 96.764, "shear_modulus_gpa": 47.589, "electronic_dielectric_constant": 3.45, "hse06_gap_between_levels_at_gamma_ev": 4.339, "failures": [], "structure_from_the_learned_potential": {"cubic_cell_side_angstrom": 10.981, "positions_angstrom": {"Al": [[10.696, 5.849, 8.26], [10.255, 7.512, 1.823], [1.686, 2.183, 5.825], [4.825, 10.726, 9.846], [3.928, 7.979, 10.419]], "B": [[2.191, 4.466, 9.415], [5.857, 6.739, 0.755], [2.046, 9.243, 0.144], [1.374, 10.374, 6.26]], "La": [[4.332, 2.625, 3.017], [6.435, 2.837, 10.35], [7.441, 4.844, 3.558], [5.729, 10.585, 5.241], [7.345, 9.746, 0.666], [9.337, 9.271, 6.949], [8.527, 2.254, 5.996]], "N": [[1.397, 1.796, 7.575], [7.618, 9.155, 3.204], [6.439, 0.525, 9.5], [3.265, 6.222, 5.863], [4.742, 6.371, 10.926], [0.21, 9.986, 5.591], [1.309, 10.516, 3.023], [3.355, 0.862, 9.611], [5.863, 1.916, 5.285], [0.866, 6.771, 1.35], [8.512, 2.362, 0.625], [1.98, 8.167, 10.066], [10.66, 9.235, 8.946], [3.32, 9.284, 0.776], [4.995, 4.833, 4.135], [1.811, 3.136, 9.84], [1.137, 7.23, 7.663], [3.225, 3.116, 5.336], [0.888, 4.757, 3.411], [10.328, 8.379, 3.48], [3.279, 5.475, 2.071], [2.344, 5.451, 10.449], [4.104, 3.392, 0.28], [7.408, 4.901, 6.214], [2.0, 10.093, 7.565], [2.711, 1.147, 1.233], [4.9, 4.119, 6.935], [4.808, 8.959, 9.185], [0.927, 10.102, 0.343], [8.631, 0.617, 7.595], [4.071, 10.88, 3.258], [6.864, 9.462, 7.443]], "O": [[9.609, 5.001, 5.006], [8.775, 6.678, 2.531], [10.716, 4.047, 8.203], [8.56, 2.794, 3.501], [8.293, 7.262, 5.111], [9.383, 10.904, 10.821], [2.744, 8.939, 4.789], [6.737, 7.674, 0.437], [7.991, 0.068, 5.065], [6.809, 4.379, 8.834], [10.79, 6.261, 9.939], [9.823, 10.976, 3.302], [6.458, 3.082, 2.049], [9.384, 6.562, 7.346], [5.932, 6.708, 7.761], [4.049, 1.138, 7.118], [9.673, 8.536, 0.508], [5.905, 6.135, 2.058], [10.454, 1.896, 9.637], [4.489, 7.456, 3.818], [2.217, 0.379, 5.388], [4.708, 8.496, 6.357], [0.848, 5.22, 6.101], [7.441, 0.643, 2.473], [0.167, 2.843, 5.21], [2.348, 4.836, 8.098], [0.018, 1.47, 1.244], [5.203, 0.052, 0.7]], "Si": [[3.842, 10.735, 1.545], [6.272, 5.069, 7.485], [1.614, 5.671, 2.348], [7.276, 10.937, 8.216], [2.665, 0.723, 8.053], [7.868, 2.222, 2.159], [8.692, 5.925, 6.051], [2.965, 2.165, 10.705], [4.045, 4.681, 5.542], [4.642, 2.477, 6.294], [8.686, 7.916, 3.638], [1.179, 6.656, 10.651], [3.766, 7.748, 5.254], [4.585, 6.026, 3.043], [10.437, 9.649, 10.542], [8.264, 10.669, 3.531], [2.651, 10.409, 4.035], [3.713, 5.077, 0.392], [1.24, 8.722, 8.485], [1.983, 5.994, 6.965], [0.538, 2.725, 8.737], [9.837, 1.519, 0.084], [0.181, 4.443, 4.842], [5.609, 8.334, 7.819], [1.174, 0.376, 1.506], [10.927, 9.906, 3.899]]}}, "structure_relaxed_by_dft": {"cubic_cell_side_angstrom": 10.982, "positions_angstrom": {"Al": [[10.692, 5.847, 8.254], [10.248, 7.509, 1.82], [1.692, 2.181, 5.811], [4.812, 10.725, 9.83], [3.941, 7.989, 10.414]], "B": [[2.188, 4.465, 9.422], [5.844, 6.756, 0.747], [2.055, 9.239, 0.155], [1.371, 10.381, 6.259]], "La": [[4.287, 2.645, 2.953], [6.43, 2.83, 10.352], [7.45, 4.863, 3.558], [5.744, 10.575, 5.247], [7.35, 9.791, 0.684], [9.356, 9.268, 6.951], [8.466, 2.262, 6.009]], "N": [[1.387, 1.787, 7.563], [7.617, 9.152, 3.205], [6.419, 0.534, 9.486], [3.268, 6.223, 5.856], [4.74, 6.369, 10.914], [0.212, 10.001, 5.582], [1.316, 10.522, 3.019], [3.334, 0.855, 9.616], [5.93, 1.885, 5.378], [0.873, 6.789, 1.356], [8.485, 2.32, 0.634], [1.997, 8.166, 10.068], [10.672, 9.23, 8.952], [3.335, 9.282, 0.778], [5.009, 4.831, 4.138], [1.813, 3.127, 9.821], [1.129, 7.245, 7.638], [3.252, 3.099, 5.326], [0.901, 4.774, 3.423], [10.333, 8.374, 3.484], [3.286, 5.473, 2.078], [2.323, 5.425, 10.48], [4.089, 3.386, 0.291], [7.396, 4.897, 6.202], [2.001, 10.094, 7.559], [2.71, 1.147, 1.23], [4.897, 4.115, 6.943], [4.786, 8.968, 9.161], [0.936, 10.099, 0.345], [8.632, 0.626, 7.606], [4.081, 10.909, 3.255], [6.88, 9.449, 7.454]], "O": [[9.609, 4.999, 5.016], [8.777, 6.674, 2.527], [10.712, 4.048, 8.204], [8.562, 2.809, 3.499], [8.283, 7.249, 5.103], [9.392, 10.898, 10.811], [2.762, 8.951, 4.785], [6.686, 7.735, 0.456], [8.032, 0.03, 5.093], [6.825, 4.359, 8.826], [10.806, 6.275, 9.925], [9.822, 10.967, 3.276], [6.438, 3.074, 2.066], [9.379, 6.562, 7.344], [5.929, 6.698, 7.769], [4.044, 1.141, 7.13], [9.665, 8.54, 0.514], [5.909, 6.123, 2.043], [10.452, 1.905, 9.642], [4.498, 7.455, 3.811], [2.224, 0.386, 5.384], [4.725, 8.487, 6.35], [0.847, 5.216, 6.108], [7.407, 0.647, 2.528], [0.177, 2.841, 5.196], [2.352, 4.865, 8.11], [0.018, 1.474, 1.235], [5.201, 0.074, 0.688]], "Si": [[3.85, 10.738, 1.544], [6.269, 5.061, 7.484], [1.618, 5.679, 2.348], [7.27, 10.946, 8.21], [2.66, 0.723, 8.053], [7.85, 2.214, 2.174], [8.682, 5.922, 6.054], [2.951, 2.161, 10.704], [4.053, 4.675, 5.541], [4.657, 2.471, 6.309], [8.687, 7.917, 3.635], [1.187, 6.662, 10.657], [3.769, 7.747, 5.249], [4.597, 6.021, 3.043], [10.448, 9.639, 10.547], [8.269, 10.657, 3.548], [2.661, 10.424, 4.032], [3.713, 5.076, 0.395], [1.248, 8.719, 8.484], [1.983, 6.003, 6.959], [0.533, 2.72, 8.725], [9.828, 1.514, 0.082], [0.18, 4.442, 4.848], [5.616, 8.328, 7.819], [1.175, 0.378, 1.504], [10.935, 9.905, 3.891]]}}, "run_times": ["melt and quench on the learned potential PET-MAD-S 1.6 (with VASP's single points, to correct its pressure), 6 runs (97 to 102 atoms): 6,629 to 8,364 s each on 4 vCPUs (AMD EPYC).", "r²SCAN+rVV10 relaxation in VASP, 6 runs (97 to 102 atoms): 216 to 596 s each on 16 vCPUs (AMD EPYC, Intel Xeon).", "r²SCAN response to a field in VASP, 4 runs (97 to 102 atoms): 894 to 2,101 s each on 16 vCPUs (AMD EPYC, Intel Xeon).", "r²SCAN+rVV10 force constants in VASP, 4 runs (97 to 102 atoms): 785 to 806 s each on 16 vCPUs (AMD EPYC).", "r²SCAN+rVV10 elastic constants in VASP, 6 runs (97 to 102 atoms): 825 to 1,651 s each on 16 vCPUs (AMD EPYC).", "HSE06 levels in VASP, 4 runs (97 to 102 atoms): 147 to 437 s each on 16 vCPUs (AMD EPYC, Intel Xeon).", "r²SCAN optical spectrum in VASP, 4 runs (97 to 102 atoms): 871 to 1,036 s each on 16 vCPUs (AMD EPYC)."]}